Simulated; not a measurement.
{"formula": "Y2Ru5GeSi2", "space_group": "P4/mbm", "property": "Mössbauer parameters", "of": {"nucleus": "99Ru"}, "method": {"name": "r²SCAN", "program": "dft", "known_error": "In our tests its isomer shifts missed 11 measured ones by 0.06 mm/s on average, of a range of 1.9."}, "notes": ["The parameters are for atoms at rest. Velocities are for the γ ray of 89.4 keV. The coupling is eQVzz, for the excited level's tabulated quadrupole moment Q of +231 mb (Stone, IAEA, INDC(NDS)-0833, 2021). A site's number counts its element's sites in the structure's order.", "The isomer shift is against Ru metal, from the density at the nucleus by a straight line that is fitted to the measured shifts of 11 sites. Four of those are complex ions, which we calculated in salts of our own choice. We haven't compared this nucleus's calculated couplings with measured ones."], "values": {"sites": {"Ru1": {"isomer_shift_mm_per_s": -0.28, "quadrupole_coupling_mm_per_s": 0.43, "Vzz_1e21_V_per_m2": 5.6, "asymmetry": 0.49, "Vzz_axis": "along c"}, "Ru2": {"isomer_shift_mm_per_s": -0.48, "quadrupole_coupling_mm_per_s": -0.33, "Vzz_1e21_V_per_m2": -4.3, "asymmetry": 0.26, "Vzz_axis": "at right angles to c"}}, "mean_isomer_shift_mm_per_s": -0.44}, "structure": {"cell": {"a": 9.931, "c": 3.181}, "sites": [["Y", "4g", 0.1732, 0.6732, 0], ["Ru", "2c", 0, 0.5, 0.5], ["Ru", "8j", 0.0667, 0.2053, 0.5], ["Ge", "2a", 0, 0, 0], ["Si", "4g", 0.3727, 0.8727, 0]], "relaxed_in": "r²SCAN", "starting_structure": "a calculated one from the Alexandria database"}, "ground_state": {"method": "r²SCAN", "program": "dft", "energy_above_hull_meV_per_atom": 55, "magnetic_order": "none"}, "notes_on_the_results": {"notes": ["At Ru2, a coarser mesh of k-points changes the quadrupole coupling by 0.04 mm/s.", "By Löwdin's projections, Ru1's d orbitals hold 7.56 electrons, and dxy + dx²−y² − (dxz + dyz)/2 − dz² is +0.18, with z along the axis of Vzz; Ru2's d orbitals hold 7.54 electrons, and dxy + dx²−y² − (dxz + dyz)/2 − dz² is −0.24, with z along the axis of Vzz. These counts move charge from anions to cations, so they compare only between sites with like neighbours, and to about 0.03 electron. A positive imbalance makes Vzz more positive, but uneven p orbitals, which aren't counted, often outweigh it."]}, "run_times": {"this_property": ["r²SCAN single point with electric field gradients, 2 runs (20 atoms): 21 s (288 k-points) and 29 s (600 k-points) on 16 vCPUs (Intel Xeon).", "r²SCAN single point (20 atoms, 288 k-points): 26 s on 16 vCPUs (Intel Xeon).", "Together these used 20 vCPU-minutes."]}}